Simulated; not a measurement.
{"material": "amorphous B₂Ca₂O₅ on monolayer WSe₂", "family": "amorphous insulators on monolayer channels", "design": {"channel": "WSe2", "host": "B", "guest": "Ca", "share": 0.5, "nitrogen": 0}, "what": "one periodic stack of amorphous B₂Ca₂O₅ and monolayer WSe₂, with two interfaces", "formula": "Ca32W12B32H8O84Se24", "method": "A stack is periodic, with one perfect trigonal prismatic sheet of 12 formula units between the two faces of a film of the insulator. The film was melted and quenched alone by the learned potential PET-MAD, with every mass set to 25 u, and four hydrogens on each face, which extra anions balance (two H₂O in an oxide). Restraints kept it within 21 Å, the anions apart, and each hydrogen on an anion near its face. That potential, with D3's dispersion, laid the sheet on the film and set the stack's height. Then r²SCAN+rVV10 relaxed its atoms for up to about eight steps at Γ, and r²SCAN at one other k-point lined up the sheet and the film's middle by the potentials at their atoms. The insulator's edges are medians over 6 cells of the glass alone, which PET-MAD quenched and r²SCAN relaxed. They are from PBE0 with 1/ε∞ of exact exchange, in one snapshot of PET-MAD's zero-point and 300 K vibrations. The sheet is cut from the 2H crystal, as r²SCAN+rVV10 relaxes that. Its edges are the free sheet's in HSE06, each moved as spin–orbit coupling moves r²SCAN's. The code is our DFT code, but for the crystal, the spin–orbit shifts and the glass's ε∞, which are VASP's.", "check_against_measurements": {"summary": "This method failed its check, against 20 barriers for holes by photoemission on MoS₂ and WS₂ of one or more layers. A change of insulator was 1.31 eV off (root mean square), where 0.5 was allowed and predicting no change gives 1.28. The values were 1.0 eV off, and the worst, one each of TiO₂ and ZnO, 2.5 eV. Three changes of channel on silica were 0.95 eV off, against 0.57. Six conduction edges by internal photoemission were from 0.4 eV too low to 1.4 eV too high. These figures are from before hydrogen was tethered to the anions in the melt. The channel's gap, which the barrier for electrons subtracts, is unchecked, as are the density, the permittivity and the bonds.", "properties": {}}, "caveats": ["The barriers rest on the dipoles of the film's faces, which the potential and the assumed amount of hydrogen set, and the standard errors leave that out. The potential feels no long-range field, and nothing keeps a film unpolarised. So a stack's barriers are for the film's middle, between faces whose own can differ by 2 eV. An insulator that is grown on a sheet may meet it quite differently, and its screening of the sheet's gap isn't included.", "A stack has a gap if r²SCAN gives it over 0.3 eV at its one k-point. The others are averaged in, and the mean is unsound if they are the majority.", "By our own rule, a cell is partly crystallised if its cations' strongest Bragg peak is over half a perfect crystal's. Glassy ones have 0.15 to 0.4 of it, and some lie between.", "The hybrid's gaps of these glasses can miss those of real films by about 2 eV either way. Silica's is 9.9 eV against a measured 8.9 (Afanas'ev and Stesmans, 2000).", "The quick quench leaves defects in some films, such as molecules of water, or silicon with under four anions."], "this_stack": {"electron_barrier_ev": 2.458, "hole_barrier_ev": 3.024, "r2scan_gap_at_one_k_point_ev": 2.285}, "mean_of_all_stacks": {"electron_barrier_ev": 2.714, "hole_barrier_ev": 2.768, "percent_with_a_gap": 100.0}, "partly_crystallised": false, "strongest_bragg_peak_of_the_cations": 0.128, "closest_pair_across_without_hydrogen": {"atoms": "Se–B", "angstrom": 2.83}, "hydrogens_on_no_anion": 0, "oxygens_with_two_or_more_hydrogens": 2, "quench_ps": 15.0, "structure_from_learned_potential": {"lattice_angstrom": [[11.424, 0.0, 0.0], [-5.712, 9.894, 0.0], [0.0, 0.0, 25.876]], "sites_fractional": [["W", 0.166, 0.6749, 0.0719], ["Se", 0.834, 0.341, 0.0072], ["Se", 0.8318, 0.3402, 0.136], ["W", 0.3332, 0.008, 0.0708], ["Se", 0.9992, 0.6731, 0.0075], ["Se", 0.9979, 0.6741, 0.1355], ["W", 0.1664, 0.1738, 0.0716], ["Se", 0.8322, 0.8402, 0.0074], ["Se", 0.8345, 0.8411, 0.1352], ["W", 0.3334, 0.5066, 0.073], ["Se", 0.9999, 0.1747, 0.0074], ["Se", 0.9998, 0.1733, 0.1361], ["W", 0.4998, 0.8406, 0.0717], ["Se", 0.1675, 0.5077, 0.0093], ["Se", 0.1657, 0.5079, 0.1367], ["W", 0.4996, 0.3405, 0.0716], ["Se", 0.1663, 0.0076, 0.0066], ["Se", 0.1665, 0.007, 0.1355], ["W", 0.6663, 0.6732, 0.0719], ["Se", 0.333, 0.3413, 0.0076], ["Se", 0.3326, 0.3389, 0.1365], ["W", 0.8335, 0.0076, 0.0716], ["Se", 0.4982, 0.6719, 0.0083], ["Se", 0.5009, 0.6747, 0.1364], ["W", 0.6663, 0.1741, 0.0714], ["Se", 0.3331, 0.8396, 0.0072], ["Se", 0.3334, 0.843, 0.135], ["W", 0.832, 0.5068, 0.0716], ["Se", 0.5004, 0.1744, 0.0066], ["Se", 0.4993, 0.1735, 0.1355], ["W", 0.9999, 0.8409, 0.071], ["Se", 0.666, 0.5071, 0.007], ["Se", 0.6659, 0.5068, 0.1362], ["W", 0.9991, 0.3402, 0.0723], ["Se", 0.6663, 0.0068, 0.0074], ["Se", 0.6667, 0.0075, 0.1358], ["O", 0.2928, 0.8864, 0.4566], ["B", 0.8453, 0.4356, 0.7319], ["Ca", 0.206, 0.3311, 0.545], ["O", 0.5719, 0.8061, 0.8988], ["O", 0.0105, 0.0827, 0.2778], ["Ca", 0.8004, 0.0134, 0.3084], ["O", 0.4576, 0.912, 0.8613], ["B", 0.0747, 0.5019, 0.7459], ["B", 0.4614, 0.7972, 0.8653], ["O", 0.4597, 0.8629, 0.5749], ["O", 0.9203, 0.847, 0.2998], ["O", 0.1937, 0.2139, 0.4362], ["O", 0.9215, 0.4902, 0.4284], ["O", 0.1005, 0.2452, 0.6273], ["O", 0.4307, 0.4195, 0.5082], ["O", 0.9349, 0.9841, 0.7456], ["O", 0.8642, 0.568, 0.5385], ["O", 0.7881, 0.7699, 0.7048], ["Ca", 0.2093, 0.6719, 0.4252], ["B", 0.42, 0.7068, 0.6962], ["Ca", 0.0387, 0.9809, 0.5863], ["O", 0.094, 0.2302, 0.8051], ["Ca", 0.4282, 0.578, 0.4545], ["B", 0.861, 0.144, 0.543], ["O", 0.7269, 0.0769, 0.5333], ["O", 0.5328, 0.5437, 0.3061], ["O", 0.1136, 0.4409, 0.8904], ["B", 0.1789, 0.5485, 0.5225], ["B", 0.5129, 0.2304, 0.5309], ["O", 0.5352, 0.5052, 0.3955], ["B", 0.4678, 0.4107, 0.5577], ["O", 0.4366, 0.4594, 0.5996], ["B", 0.8986, 0.9713, 0.4211], ["O", 0.7161, 0.8174, 0.2461], ["B", 0.2821, 0.9893, 0.4371], ["O", 0.0145, 0.858, 0.7913], ["B", 0.1441, 0.4625, 0.3498], ["O", 0.7644, 0.6107, 0.6106], ["B", 0.9012, 0.5128, 0.5817], ["O", 0.6649, 0.3403, 0.8479], ["Ca", 0.0695, 0.7697, 0.3205], ["O", 0.6298, 0.8052, 0.5891], ["B", 0.5528, 0.8515, 0.3859], ["O", 0.3194, 0.8689, 0.748], ["O", 0.2569, 0.4541, 0.3639], ["O", 0.4271, 0.5949, 0.6986], ["O", 0.636, 0.8438, 0.7842], ["O", 0.534, 0.3334, 0.5648], ["Ca", 0.7573, 0.8698, 0.5118], ["O", 0.5383, 0.8367, 0.6996], ["Ca", 0.9076, 0.1815, 0.7566], ["Ca", 0.3751, 0.0962, 0.323], ["B", 0.2692, 0.8052, 0.7033], ["O", 0.8303, 0.1798, 0.8453], ["O", 0.2351, 0.1449, 0.5514], ["O", 0.3708, 0.6765, 0.8469], ["B", 0.0429, 0.9754, 0.7706], ["Ca", 0.2401, 0.7864, 0.8266], ["O", 0.901, 0.0789, 0.5826], ["Ca", 0.0569, 0.7748, 0.4951], ["O", 0.616, 0.833, 0.3449], ["O", 0.5256, 0.7667, 0.5068], ["Ca", 0.6111, 0.6528, 0.6464], ["O", 0.377, 0.7445, 0.2442], ["O", 0.1728, 0.089, 0.7682], ["O", 0.1182, 0.422, 0.7248], ["B", 0.6064, 0.8996, 0.7465], ["O", 0.1548, 0.7132, 0.2433], ["B", 0.829, 0.6562, 0.5653], ["O", 0.8333, 0.3779, 0.5892], ["O", 0.1539, 0.651, 0.5128], ["O", 0.8788, 0.1665, 0.6633], ["Ca", 0.2463, 0.4673, 0.8128], ["O", 0.6937, 0.1313, 0.339], ["Ca", 0.6239, 0.3338, 0.6448], ["O", 0.6528, 0.0413, 0.7466], ["O", 0.8004, 0.8424, 0.4263], ["O", 0.3008, 0.7067, 0.6837], ["Ca", 0.9452, 0.6922, 0.6764], ["O", 0.1483, 0.6729, 0.9062], ["O", 0.8305, 0.3358, 0.7634], ["B", 0.9011, 0.8929, 0.7022], ["Ca", 0.9085, 0.4057, 0.8466], ["B", 0.9646, 0.1654, 0.6283], ["Ca", 0.6106, 0.1177, 0.8343], ["O", 0.4376, 0.2838, 0.6878], ["O", 0.8561, 0.5738, 0.3549], ["Ca", 0.4065, 0.6438, 0.3217], ["B", 0.6958, 0.1071, 0.3907], ["O", 0.6592, 0.5407, 0.8232], ["B", 0.1966, 0.2196, 0.7852], ["B", 0.5811, 0.1046, 0.7252], ["Ca", 0.5047, 0.9771, 0.4928], ["O", 0.1634, 0.9918, 0.454], ["Ca", 0.1638, 0.2251, 0.3399], ["Ca", 0.8401, 0.3603, 0.3549], ["O", 0.412, 0.3116, 0.3406], ["B", 0.1218, 0.0858, 0.4528], ["O", 0.1033, 0.5562, 0.7938], ["B", 0.7075, 0.4744, 0.8508], ["O", 0.88, 0.7822, 0.5444], ["O", 0.9956, 0.9244, 0.6659], ["Ca", 0.5407, 0.3563, 0.7674], ["B", 0.4909, 0.4515, 0.3452], ["Ca", 0.0346, 0.4241, 0.6408], ["O", 0.9297, 0.061, 0.3825], ["O", 0.573, 0.1165, 0.6735], ["Ca", 0.3241, 0.0624, 0.7105], ["O", 0.4177, 0.0978, 0.5446], ["B", 0.5295, 0.8015, 0.5581], ["O", 0.194, 0.9208, 0.5618], ["O", 0.9826, 0.5257, 0.7149], ["O", 0.5805, 0.2486, 0.4871], ["O", 0.8288, 0.5471, 0.8812], ["O", 0.9581, 0.2566, 0.5203], ["O", 0.3221, 0.3279, 0.7772], ["B", 0.6879, 0.8229, 0.8882], ["B", 0.0269, 0.9806, 0.2965], ["O", 0.1928, 0.8353, 0.6717], ["O", 0.781, 0.207, 0.4234], ["O", 0.5217, 0.1462, 0.7603], ["O", 0.1904, 0.9442, 0.8685], ["O", 0.3732, 0.0874, 0.4066], ["O", 0.1514, 0.0103, 0.3176], ["Ca", 0.0144, 0.2675, 0.4347], ["Ca", 0.4347, 0.2977, 0.4342], ["Ca", 0.8068, 0.3433, 0.4954], ["O", 0.156, 0.5861, 0.3408], ["Ca", 0.7315, 0.6937, 0.356], ["O", 0.0242, 0.34, 0.3482], ["B", 0.2878, 0.7899, 0.2611], ["B", 0.9348, 0.5961, 0.3988], ["O", 0.752, 0.4645, 0.7135], ["O", 0.608, 0.9771, 0.4119], ["B", 0.2794, 0.0551, 0.5529], ["O", 0.8006, 0.8352, 0.8792], ["O", 0.4325, 0.7465, 0.4025], ["O", 0.319, 0.889, 0.2937], ["O", 0.0383, 0.7254, 0.4079], ["O", 0.0067, 0.6016, 0.611], ["O", 0.2022, 0.4856, 0.4801], ["Ca", 0.6561, 0.0047, 0.6277], ["O", 0.1891, 0.5141, 0.5726], ["Ca", 0.7709, 0.7564, 0.7937], ["Ca", 0.3059, 0.3699, 0.6797], ["O", 0.9838, 0.0316, 0.468], ["Ca", 0.2349, 0.7522, 0.5954], ["B", 0.1442, 0.5616, 0.9014], ["H", 0.1387, 0.6405, 0.2201], ["H", 0.4681, 0.8193, 0.2407], ["H", 0.6473, 0.7237, 0.2507], ["H", 0.8015, 0.8217, 0.259], ["H", 0.11, 0.9185, 0.8467], ["H", 0.1619, 0.9281, 0.904], ["H", 0.8843, 0.1504, 0.8636], ["H", 0.8602, 0.6422, 0.8846]]}, "structure_after_r2scan": {"lattice_angstrom": [[11.424, 0.0, 0.0], [-5.712, 9.894, 0.0], [0.0, 0.0, 25.876]], "sites_fractional": [["W", 0.1675, 0.6939, 0.0749], ["Se", 0.8352, 0.3591, 0.0098], ["Se", 0.8339, 0.3593, 0.1391], ["W", 0.3351, 0.0265, 0.0739], ["Se", 0.0013, 0.6925, 0.0096], ["Se", 0.9993, 0.693, 0.1387], ["W", 0.1676, 0.1927, 0.0747], ["Se", 0.8342, 0.8597, 0.0098], ["Se", 0.8367, 0.8603, 0.1385], ["W", 0.3356, 0.5254, 0.076], ["Se", 0.0015, 0.1932, 0.0098], ["Se", 0.0012, 0.192, 0.1396], ["W", 0.501, 0.8586, 0.0747], ["Se", 0.1693, 0.5264, 0.0123], ["Se", 0.1671, 0.5259, 0.1396], ["W", 0.5013, 0.3593, 0.0747], ["Se", 0.1683, 0.0268, 0.0095], ["Se", 0.168, 0.0255, 0.1388], ["W", 0.6685, 0.6928, 0.0747], ["Se", 0.3346, 0.3599, 0.0104], ["Se", 0.3346, 0.3576, 0.1399], ["W", 0.8353, 0.0266, 0.0745], ["Se", 0.4996, 0.6905, 0.0109], ["Se", 0.5031, 0.693, 0.1396], ["W", 0.668, 0.1925, 0.0745], ["Se", 0.3345, 0.8585, 0.0097], ["Se", 0.335, 0.8615, 0.1385], ["W", 0.8342, 0.5259, 0.0742], ["Se", 0.5021, 0.1934, 0.0097], ["Se", 0.5012, 0.1922, 0.139], ["W", 0.0015, 0.8596, 0.0739], ["Se", 0.6675, 0.526, 0.0098], ["Se", 0.6684, 0.5262, 0.1392], ["W", 0.0004, 0.358, 0.0751], ["Se", 0.6675, 0.0253, 0.01], ["Se", 0.6681, 0.0258, 0.1392], ["O", 0.2957, 0.8844, 0.4547], ["B", 0.8467, 0.4362, 0.7328], ["Ca", 0.2098, 0.3326, 0.5462], ["O", 0.5828, 0.8079, 0.8994], ["O", 0.0153, 0.0838, 0.2771], ["Ca", 0.8036, 0.0043, 0.3061], ["O", 0.4597, 0.9048, 0.8623], ["B", 0.0746, 0.4961, 0.7478], ["B", 0.4664, 0.7915, 0.8675], ["O", 0.4585, 0.8604, 0.5738], ["O", 0.9221, 0.8484, 0.3005], ["O", 0.1965, 0.2119, 0.4357], ["O", 0.9266, 0.4872, 0.4266], ["O", 0.1006, 0.2459, 0.6275], ["O", 0.433, 0.4141, 0.5069], ["O", 0.9262, 0.9845, 0.7403], ["O", 0.8668, 0.5645, 0.5379], ["O", 0.7757, 0.768, 0.701], ["Ca", 0.2138, 0.6709, 0.4249], ["B", 0.4159, 0.7025, 0.6952], ["Ca", 0.0359, 0.9774, 0.5836], ["O", 0.0894, 0.2211, 0.8062], ["Ca", 0.4279, 0.5721, 0.453], ["B", 0.8618, 0.1415, 0.5429], ["O", 0.728, 0.0729, 0.5321], ["O", 0.5386, 0.5437, 0.3053], ["O", 0.1064, 0.4344, 0.8941], ["B", 0.1805, 0.5482, 0.5226], ["B", 0.5131, 0.226, 0.5298], ["O", 0.5411, 0.5034, 0.3945], ["B", 0.467, 0.4035, 0.5567], ["O", 0.431, 0.4503, 0.598], ["B", 0.9021, 0.9675, 0.421], ["O", 0.7029, 0.7919, 0.2461], ["B", 0.2842, 0.9868, 0.4351], ["O", 0.0031, 0.8481, 0.7783], ["B", 0.1553, 0.4622, 0.3509], ["O", 0.7621, 0.6038, 0.6092], ["B", 0.9014, 0.5101, 0.5823], ["O", 0.6597, 0.3345, 0.8479], ["Ca", 0.072, 0.7716, 0.3196], ["O", 0.6279, 0.8016, 0.5883], ["B", 0.5594, 0.8503, 0.3862], ["O", 0.3154, 0.8611, 0.7486], ["O", 0.268, 0.4545, 0.3662], ["O", 0.4251, 0.5914, 0.6965], ["O", 0.6261, 0.8357, 0.7845], ["O", 0.5331, 0.3267, 0.5647], ["Ca", 0.7551, 0.8652, 0.5108], ["O", 0.5319, 0.8337, 0.6995], ["Ca", 0.9056, 0.1807, 0.7567], ["Ca", 0.3781, 0.0956, 0.3198], ["B", 0.2661, 0.8009, 0.7033], ["O", 0.8298, 0.1788, 0.8453], ["O", 0.2352, 0.1421, 0.5511], ["O", 0.3748, 0.6674, 0.852], ["B", 0.0338, 0.9715, 0.7627], ["Ca", 0.2463, 0.7748, 0.8277], ["O", 0.9002, 0.0778, 0.5834], ["Ca", 0.0561, 0.7717, 0.4935], ["O", 0.6219, 0.8292, 0.3455], ["O", 0.5233, 0.7619, 0.5061], ["Ca", 0.6048, 0.6428, 0.6429], ["O", 0.3787, 0.7423, 0.2454], ["O", 0.1643, 0.0841, 0.7627], ["O", 0.1155, 0.4147, 0.726], ["B", 0.6011, 0.8945, 0.7463], ["O", 0.1559, 0.7097, 0.2446], ["B", 0.8283, 0.651, 0.5642], ["O", 0.8347, 0.3751, 0.5898], ["O", 0.1554, 0.6504, 0.5122], ["O", 0.8787, 0.1686, 0.6631], ["Ca", 0.2436, 0.457, 0.8179], ["O", 0.7059, 0.1271, 0.3382], ["Ca", 0.6263, 0.3322, 0.6447], ["O", 0.6518, 0.0371, 0.7462], ["O", 0.8048, 0.838, 0.4265], ["O", 0.2953, 0.7006, 0.6832], ["Ca", 0.946, 0.693, 0.6781], ["O", 0.1478, 0.6693, 0.9084], ["O", 0.8287, 0.3351, 0.7644], ["B", 0.8894, 0.8896, 0.6978], ["Ca", 0.9046, 0.4036, 0.8485], ["B", 0.9646, 0.1656, 0.6286], ["Ca", 0.6089, 0.1115, 0.8344], ["O", 0.4393, 0.2827, 0.6877], ["O", 0.8621, 0.5706, 0.3528], ["Ca", 0.4122, 0.644, 0.3219], ["B", 0.7055, 0.1052, 0.3902], ["O", 0.6518, 0.5331, 0.8216], ["B", 0.1906, 0.2121, 0.7841], ["B", 0.5798, 0.1002, 0.7248], ["Ca", 0.5062, 0.9733, 0.4912], ["O", 0.1665, 0.9899, 0.453], ["Ca", 0.1687, 0.224, 0.3398], ["Ca", 0.8487, 0.3572, 0.3525], ["O", 0.4174, 0.3107, 0.3391], ["B", 0.1251, 0.084, 0.4525], ["O", 0.1035, 0.5469, 0.7964], ["B", 0.7003, 0.4682, 0.8504], ["O", 0.8776, 0.7767, 0.543], ["O", 0.9859, 0.9181, 0.6624], ["Ca", 0.537, 0.349, 0.7676], ["B", 0.4964, 0.4503, 0.3441], ["Ca", 0.0372, 0.4249, 0.6418], ["O", 0.9328, 0.0565, 0.3823], ["O", 0.5716, 0.113, 0.6731], ["Ca", 0.3246, 0.059, 0.7092], ["O", 0.4158, 0.0929, 0.5417], ["B", 0.5272, 0.7976, 0.5573], ["O", 0.1919, 0.917, 0.5604], ["O", 0.9856, 0.5254, 0.7172], ["O", 0.5834, 0.2469, 0.4864], ["O", 0.82, 0.5439, 0.8812], ["O", 0.9597, 0.2545, 0.5205], ["O", 0.3173, 0.3205, 0.7775], ["B", 0.6925, 0.8119, 0.8874], ["B", 0.0303, 0.9809, 0.2959], ["O", 0.1934, 0.8356, 0.6715], ["O", 0.7882, 0.207, 0.4227], ["O", 0.5189, 0.1397, 0.7602], ["O", 0.1656, 0.9174, 0.8569], ["O", 0.3734, 0.0844, 0.4039], ["O", 0.1549, 0.0098, 0.3164], ["Ca", 0.018, 0.2653, 0.4353], ["Ca", 0.4376, 0.2944, 0.4324], ["Ca", 0.8108, 0.3431, 0.4947], ["O", 0.1683, 0.5854, 0.3401], ["Ca", 0.737, 0.6914, 0.3559], ["O", 0.0354, 0.3398, 0.3493], ["B", 0.2888, 0.7862, 0.2623], ["B", 0.9396, 0.5929, 0.397], ["O", 0.7546, 0.4662, 0.7135], ["O", 0.6163, 0.9762, 0.412], ["B", 0.2782, 0.051, 0.5516], ["O", 0.7995, 0.8135, 0.8766], ["O", 0.438, 0.7467, 0.4026], ["O", 0.3198, 0.886, 0.2947], ["O", 0.0422, 0.7228, 0.4066], ["O", 0.0051, 0.6002, 0.6121], ["O", 0.2047, 0.4842, 0.4807], ["Ca", 0.6561, 0.0007, 0.6275], ["O", 0.1894, 0.5143, 0.5729], ["Ca", 0.7592, 0.746, 0.7894], ["Ca", 0.3023, 0.3645, 0.6814], ["O", 0.9871, 0.029, 0.4682], ["Ca", 0.234, 0.7509, 0.595], ["B", 0.1396, 0.5557, 0.9051], ["H", 0.1393, 0.6332, 0.2235], ["H", 0.4696, 0.8174, 0.2414], ["H", 0.6396, 0.6986, 0.2558], ["H", 0.7927, 0.804, 0.2554], ["H", 0.0931, 0.8921, 0.8303], ["H", 0.1235, 0.8988, 0.8903], ["H", 0.8846, 0.1513, 0.8641], ["H", 0.8454, 0.6378, 0.8847]]}, "definitions": "The barrier for holes is the channel's valence edge less the insulator's, and that for electrons is the insulator's conduction edge less the channel's. By our own rule, the glass's valence edge passes over one filled level for every 20 anions, which in oxides usually puts it 0.2 to 0.7 eV under the highest, and with nitrogen can put it further. Its conduction edge passes over up to as many empty levels that are spread over fewer than ten atoms.", "run_times": ["r²SCAN and HSE06 on the channel in our DFT code, 2 runs (3 to 12 atoms): 24 to 45 s each on 16 vCPUs (AMD EPYC, Intel Xeon).", "melt, quench and vibrations of the glass with PET-MAD, 6 runs (126 atoms): 2,785 to 2,914 s each on 4 vCPUs (AMD EPYC).", "r²SCAN relaxation of the glass in our DFT code, 6 runs (126 atoms): 351 to 1,269 s each on 16 vCPUs (AMD EPYC).", "levels of the glass in our DFT code, once with HSE06 and twice with dielectric-dependent PBE0, 6 runs (126 atoms): 346 to 601 s each on 16 vCPUs (AMD EPYC, Intel Xeon).", "melt and quench of the film with PET-MAD, 16 runs (156 atoms): 1,121 to 3,226 s each on 4 vCPUs (AMD EPYC, Intel Xeon).", "relaxation of the sheet on the film with PET-MAD and D3, 16 runs (192 atoms): 488 to 885 s each on 4 vCPUs (AMD EPYC).", "r²SCAN+rVV10 relaxation of the stack in our DFT code, 16 runs (192 atoms): 88 to 141 s each on 16 vCPUs (AMD EPYC)."]}